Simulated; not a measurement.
{"formula": "Lu2Fe2O7", "space_group": "Fd-3m", "property": "electric field gradients and quadrupole couplings", "method": {"name": "r²SCAN+U (U = 2.5 eV on Fe)", "program": "dft", "known_error": "In our tests on 74 crystals, none a known magnet or with a U, 83 quadrupole couplings lay typically 10% from the measured ones, but small ones can be far off, and in four salts with nearly degenerate d orbitals Fe's Mössbauer splittings were mostly 1.6 to 3 times too large."}, "notes": ["The gradients are for atoms at rest. Vzz is the tensor's principal value of largest size. A coupling is the size of eQVzz/h, for the isotope's tabulated quadrupole moment Q (Stone, IAEA, INDC(NDS)-0833, 2021). A site's number counts its element's sites in the structure's order.", "Spin–orbit coupling is left out, which can move the gradients at and beside Lu. In our tests it moved some heavy elements' by next to nothing, and Bi's in Bi₂Se₃ by over half.", "The gradients are those of the magnetic state, whose order, uneven filling of the orbitals or slight distortion can give a site a gradient or an asymmetry that the structure's symmetry forbids. Where it makes a site's atoms differ, the largest is given. An NQR line leaves out the hyperfine field of that order, which would split it.", "The remaining notes are on the crystal's structure and ground state.", "r²SCAN+U can choose the wrong magnetic order, or give one to a crystal that really has none."], "caution": "Some of these results are doubtful; see the notes after them.", "values": {"sites": {"Lu": {"Vzz_1e21_V_per_m2": -27.9, "asymmetry": 0.0, "isotope": "175Lu", "quadrupole_coupling_size_MHz": 2353, "highest_NQR_line_MHz": 504}, "Fe": {"Vzz_1e21_V_per_m2": 3.12, "asymmetry": 0.0}, "O1": {"Vzz_1e21_V_per_m2": 0.0}, "O2": {"Vzz_1e21_V_per_m2": 9.38, "asymmetry": 0.4, "Vzz_axis": "along ⟨110⟩", "isotope": "17O", "quadrupole_coupling_size_MHz": 5.8, "highest_NQR_line_MHz": 1.69}}}, "structure": {"origin_choice": 2, "cell": {"a": 9.914}, "sites": [["Lu", "16c", 0, 0, 0], ["Fe", "16d", 0.5, 0.5, 0.5], ["O", "8a", 0.125, 0.125, 0.125], ["O", "48f", 0.4167, 0.125, 0.125]], "relaxed_in": "r²SCAN+U (U = 2.5 eV on Fe)", "starting_structure": "a guess, made by putting other elements into another crystal's structure, and relaxing or resizing it with learned potentials"}, "ground_state": {"method": "r²SCAN+U", "program": "dft", "energy_above_hull_meV_per_atom": 30, "magnetic_order": "ferromagnetic"}, "notes_on_the_results": {"notes": ["By Löwdin's projections, O2's p orbital along the axis of Vzz holds 1.51 electrons, and the two across it 1.75 each on average. These counts move charge from anions to cations, so they compare only between sites with like neighbours, and to about 0.03 electron. In our tests such counts followed large changes of a gradient, but not always those of about 10%.", "At Lu and Fe, a coarser mesh of k-points may change the gradient by up to a quarter, or by 0.04 × 10²¹ V/m² where it is small.", "The remaining notes are on the crystal's structure and ground state.", "The Fe ions lie on a symmetry axis and, by a rough count from the net moment, may have their d level partly filled, and no run started from a Jahn–Teller distortion that alternates from ion to ion. So r²SCAN+U could have missed a gap that needs such a distortion, or an order of the orbitals or charges.", "The electrons with a U may settle in several states, and this is the lowest that a search found in this cell.", "The crystal comes out as a metal with its U, which suits insulators: a U favours moments, and an order of charges or orbitals that would open a gap can be missed."]}, "run_times": {"this_property": ["r²SCAN+U single point with electric field gradients, 2 runs (22 atoms, spin-polarised): 42 s (9×9×9 k-mesh) and 44 s (7×7×7 k-mesh) on 16 vCPUs (Intel Xeon).", "r²SCAN+U single point (22 atoms, 8×8×8 k-mesh, spin-polarised): 34 s on 16 vCPUs (Intel Xeon).", "Together these used 32 vCPU-minutes."]}}